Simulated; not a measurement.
{"formula": "Mg2AlCr3S8", "space_group": "R-3m", "property": "dielectric response", "method": {"name": "r²SCAN finite displacements for the vibrations and the Born charges, by forces and Berry phases, and HSE06 perturbation theory for the electronic permittivity, at 0 K, in its magnetic order", "program": "dft", "known_error": "In our tests of this method on magnetic insulators in which HSE06 gave a value, most of them with a U, the electronic permittivity was typically 5% from the measured one (12 crystals, whose mean errors reached 10%), and the static one typically 7% (15, many measured at room temperature, whose mean errors reached 21%)."}, "notes": ["Perturbation theory here doesn't take r²SCAN with spin, so the electronic permittivity is HSE06's, on the same structure.", "The indices and the reflectance, at normal incidence, hold well below the gap and above the vibrations, and the polarisability is by Clausius and Mossotti's relation. A single permittivity is a mean over directions, and the single index and the reflectance follow from the mean electronic permittivity. The principal indices are listed lowest first, and the birefringence is their spread.", "Tensors have x along a and y in the plane of a and b, and a Born tensor is that of the atom at its site's listed position, with a row for each direction of the field. An element's sites are numbered in the structure's order.", "The listed frequencies are harmonic, at Γ and transverse, with each degenerate set given once. Stability away from Γ wasn't calculated.", "The remaining notes are on the crystal's structure and ground state.", "r²SCAN can choose the wrong magnetic order, or give one to a crystal that really has none."], "caution": "The crystal's structure or ground state is in some doubt; see the notes after the results.", "values": {"static_permittivity": 9.71, "electronic_permittivity": 6.18, "ionic_permittivity": 3.53, "refractive_index": 2.49, "principal_refractive_indices": [2.407, 2.524, 2.524], "birefringence": 0.117, "reflectance_below_the_gap": 0.182, "electronic_polarisability_Å3_per_formula_unit": 39.8, "static_permittivity_tensor": [[9.82, 0, 0], [0, 9.82, 0], [0, 0, 9.49]], "electronic_permittivity_tensor": [[6.37, 0, 0], [0, 6.37, 0], [0, 0, 5.79]], "born_charges_e": [{"site": "Mg", "mean": 2.25, "tensor": [[2.13, 0, 0], [0, 2.13, 0], [0, 0, 2.48]]}, {"site": "Al", "mean": 2.98, "tensor": [[2.13, 0, 0], [0, 2.13, 0], [0, 0, 4.67]]}, {"site": "Cr", "mean": 2.22, "tensor": [[1.61, 0, 0], [0, 3.63, -0.64], [0, -0.48, 1.42]]}, {"site": "S1", "mean": -1.73, "tensor": [[-1.81, 0, 0], [0, -1.81, 0], [0, 0, -1.58]]}, {"site": "S2", "mean": -1.78, "tensor": [[-1.69, -0.15, 0.03], [-0.15, -1.86, -0.02], [0.29, -0.17, -1.79]]}], "infrared_active_frequencies_cm-1": [135, 154, 158, 205, 292, 300, 302, 306, 314, 327, 329, 375, 392, 394], "permittivity_that_each_adds": [0.03, 0.24, 0.02, 0.06, 0.01, 0.38, 0.02, 0.95, 0.35, 0.52, 0.13, 0.32, 0.51, 0.0], "other_optical_frequencies_cm-1": [132, 183, 188, 216, 230, 244, 292, 295, 297, 380, 382, 389], "highest_polar_longitudinal_frequency_cm-1": 438}, "structure": {"cell": {"a": 7.209, "c": 17.569}, "sites": [["Mg", "6c", 0, 0, 0.3759], ["Al", "3a", 0, 0, 0], ["Cr", "9d", 0.5, 0, 0.5], ["S", "6c", 0, 0, 0.2377], ["S", "18h", 0.1499, 0.8501, 0.0872]], "relaxed_in": "r²SCAN", "starting_structure": "a calculated one from the Materials Project"}, "ground_state": {"method": "r²SCAN", "program": "dft", "energy_above_hull_meV_per_atom": 1, "magnetic_order": "antiferromagnetic"}, "notes_on_the_results": {"notes": ["Of the 3.53 that the ions add to the mean permittivity, 0.95 comes from the vibration at 306 cm⁻¹ (kinetic energy 55% S and 45% Cr), 0.52 from that at 327 cm⁻¹ (44% Al, 30% S, 15% Mg and 11% Cr) and 0.51 from that at 392 cm⁻¹ (58% S, 14% Cr, 14% Mg and 14% Al). The lowest vibration that adds 0.1 or more is at 154 cm⁻¹ (39% S, 29% Mg and 29% Cr), and adds 0.24. The polar vibrations' mean frequency, weighted by what each adds and taken over inverse squares, is 288 cm⁻¹.", "The lowest optical vibration's kinetic energy is 55% Cr and 45% S, and the highest one's 65% S and 21% Al.", "The structure's symmetry forbids piezoelectricity.", "For comparison, the crystal was relaxed again and calculated wholly in PBEsol, with a U of 2.8 eV on Cr. Its volume there is 1.0% smaller. Its gap on the k-mesh is then 1.66 eV. That gives a mean electronic permittivity of 7.45 and a static one of 10.6, with the lowest vibration at 122 cm⁻¹. That relaxation, and any run in PBEsol with phonons or Berry phases, count in this record's times, but not in its values.", "The remaining notes are on the crystal's structure and ground state.", "Without a U, the gap in r²SCAN of a compound with moments on an open d shell can be several times too narrow."]}, "run_times": {"this_property": ["r²SCAN finite-difference Γ-point phonons with their ground state (28 atoms, 32 k-points, spin-polarised): 4.7 min on 16 vCPUs (AMD EPYC).", "r²SCAN single point with Berry-phase polarisation, 12 runs (28 atoms, 4×4×4 k-mesh, spin-polarised): 10 to 45 s each on 16 vCPUs (AMD EPYC), summing to 6.1 min.", "HSE06 single point (28 atoms, 16 k-points, spin-polarised): 43 s on 16 vCPUs (AMD EPYC).", "HSE06 DFPT permittivity and Born charges with their ground state (28 atoms, 16 k-points, further k-points of its own for the field's response, spin-polarised): 8.1 min on 32 vCPUs (AMD EPYC).", "PBEsol+U single point, 2 runs (28 atoms, spin-polarised): 9 s (25 k-points) and 17 s (108 k-points) on 4 vCPUs (Intel Xeon 6975P-C).", "PBEsol+U relaxation (28 atoms, 25 k-points, spin-polarised, 5 steps): 18 s on 4 vCPUs (Intel Xeon 6975P-C).", "PBEsol+U single point with band energies, 2 runs (28 atoms, 108 k-points, spin-polarised): 25 s (bands at 24 k-points) and 31 s (bands at 27 k-points) on 16 vCPUs (AMD EPYC).", "PBEsol+U single point with band energies, 2 runs (28 atoms, 108 k-points, bands at 11 k-points, spin-polarised): 49 to 85 s each on 4 vCPUs (Intel Xeon).", "PBEsol+U DFPT Γ-point phonons, permittivity and Born charges with their ground state (28 atoms, 32 k-points, further k-points of its own for the field's response, spin-polarised): 3.3 min on 16 vCPUs (AMD EPYC).", "Together these used 8.7 vCPU-hours."]}}